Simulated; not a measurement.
{"formula": "SrLaScO4", "space_group": "Cmc2_1", "property": "elastic stiffness", "method": {"name": "r²SCAN, from the stresses under small strains with the atoms relaxed, at 0 K", "program": "dft", "known_error": "In our tests of r²SCAN on semiconductors and insulators without moments, the bulk modulus was typically 6% from the measured one (167 crystals), and the shear modulus 4%, mostly too high (57)."}, "notes": ["The remaining notes are on the crystal's structure and ground state.", "The gap in r²SCAN is typically 20 to 30% too narrow, by our tests."], "caution": "Some of these results are doubtful; see the notes after them.", "structure": {"cell": {"a": 5.686, "b": 12.434, "c": 5.841}, "sites": [["Sr", "4a", 0, 0.1052, 0], ["La", "4a", 0, 0.3916, 0.0285], ["Sc", "4a", 0, 0.2463, 0.5162], ["O", "4a", 0, 0.0832, 0.5735], ["O", "4a", 0, 0.4274, 0.4333], ["O", "8b", 0.2462, 0.2704, 0.7685]], "relaxed_in": "r²SCAN", "starting_structure": "a calculated one from the Materials Project"}, "values": {"bulk_modulus_GPa": null, "shear_modulus_GPa": null, "young_modulus_GPa": null, "poisson_ratio": null, "elastically_stable": null, "elastic_constants_GPa": null, "density_g_per_cm3": 5.4}, "ground_state": {"method": "r²SCAN", "program": "dft", "energy_above_hull_meV_per_atom": 33, "magnetic_order": "none"}, "notes_on_the_results": {"notes": ["A strain of about 1% moves atoms by up to 0.28 Å, and that cell ends about 4 meV per atom below the relaxed crystal. So the crystal is unstable, or only a small barrier keeps it from a lower structure, and there are no reliable elastic constants. Atoms of the site O1, counting that element's sites in the structure's order, move furthest, one of them roughly along a, under the strain ε₂ = −1%, ε₅ = +1.5% (x along a and y in the plane of a and b).", "A linear fit to the stresses all the same gives, in GPa, C₁₁ = 201, C₁₂ = 79.2, C₁₃ = 78.7, C₂₂ = 223, C₂₃ = 109, C₃₃ = 209, C₄₄ = 70.9, C₅₅ = 66.8, C₆₆ = 14.2 (atoms relaxed under strains of about 1%, x along a and y in the plane of a and b). Hill's mean of those gives a bulk modulus of 129 GPa and a shear modulus of 46.2 GPa. These numbers may be far off, and don't count as results.", "That fit includes the lower structure's stress, so its numbers aren't this crystal's."]}, "run_times": {"this_property": ["r²SCAN relaxation in a fixed cell for the elastic constants, 6 runs (14 atoms, 96 k-points): from 11 s (4 steps) to 28 s (7 steps) on 16 vCPUs (AMD EPYC), summing to 2.2 min."]}}